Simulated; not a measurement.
{"formula": "KTb(C2O4)(SO4)·H2O", "space_group": "P2_1/c", "property": "orbital make-up of the electronic states", "method": {"name": "r²SCAN+rVV10, with Löwdin's projections of the states", "program": "our DFT code", "known_error": "In our tests on 61 crystals, our DFT code and VASP agreed within 0.05 eV on a centre and 1 point on a share nine times in ten, but another choice of orbitals often changes a share by 10 to 60% of itself, and typically moves a centre by 0.1 eV, or by 0.3 for an early metal's d and 0.7 for a metal's p."}, "notes": ["Our DFT code projects the states on free atoms' orbitals, made orthogonal by Löwdin's method, and our own script averages over energy, so counts and shares are approximate.", "A shell's centre is the mean energy of the middle 80% of its filled states, over all its element's atoms, and its marks are the means around their 10% and 90% points. Its count includes its share of the bonds, so a formally empty shell has one too.", "Energies are from the valence-band top, and states are counted down to −12 eV, or −17 for K 3p. A shell may have gaps between its marks, so its centre is a mean and needn't be a level. Weight in a distant band can pull a mark far out, and the centre too.", "The shares of the highest filled and the lowest empty state are means over any states that are degenerate with them. Those within 0.3 eV can differ, since a flatter band nearby can outweigh that state.", "The rest of the states lies in shells that aren't named, such as most elements' outer s, or in no orbital, as between the atoms. Most metals' empty p shells aren't projected on, so their neighbours' counts and shares take in part of that weight.", "The d shell of Tb is wide enough to take in part of the neighbours' states, so its weight in the filled states can be too high.", "The remaining notes are on the crystal's structure and ground state.", "Tb is calculated as trivalent, with its 4f electrons held in the core, so their moment and levels are left out. Its PAW file is pslibrary's, regenerated with an added f projector that was set by agreement with VASP.", "Tb's filled 4f level can really lie above the anions' bands, and narrow the gap greatly.", "The gap in r²SCAN+rVV10 is usually too narrow, unless a real 4f level lies inside it."], "caution": "Some of these results are doubtful; see the notes after them.", "structure": {"cell": {"a": 6.518, "b": 8.478, "c": 14.454, "beta": 112.97}, "sites": [["K", "4e", 0.037, 0.1506, 0.3021], ["Tb", "4e", 0.3302, 0.2441, 0.5854], ["H", "4e", 0.0334, 0.0373, 0.92], ["H", "4e", 0.2679, 0.0341, 0.9159], ["C", "4e", 0.3659, 0.5337, 0.7327], ["C", "4e", 0.4118, 0.0382, 0.7794], ["S", "4e", 0.2632, 0.6656, 0.0274], ["O", "4e", 0.0541, 0.7431, 0.961], ["O", "4e", 0.1751, 0.0936, 0.9435], ["O", "4e", 0.2171, 0.0512, 0.1705], ["O", "4e", 0.2462, 0.006, 0.5027], ["O", "4e", 0.2636, 0.1284, 0.7236], ["O", "4e", 0.3003, 0.6878, 0.1334], ["O", "4e", 0.3479, 0.6088, 0.8036], ["O", "4e", 0.3943, 0.5533, 0.3449], ["O", "4e", 0.4504, 0.7365, 0.0083]], "relaxed_in": "r²SCAN+rVV10", "starting_structure": "a measured one from the Crystallography Open Database"}, "values": {"filled_shells": {"K 3p": {"electrons_per_atom": 6.0, "centre_eV": -11.15, "lower_mark_eV": -11.3, "upper_mark_eV": -10.9}, "Tb 5d": {"electrons_per_atom": 1.2, "centre_eV": -4.19, "lower_mark_eV": -7.8, "upper_mark_eV": -1.0}, "H 1s": {"electrons_per_atom": 0.4, "centre_eV": -7.15, "lower_mark_eV": -8.1, "upper_mark_eV": -4.5}, "C 2p": {"electrons_per_atom": 1.8, "centre_eV": -6.51, "lower_mark_eV": -10.8, "upper_mark_eV": -2.8}, "S 3p": {"electrons_per_atom": 1.2, "centre_eV": -5.87, "lower_mark_eV": -6.5, "upper_mark_eV": -3.7}, "O 2p": {"electrons_per_atom": 4.8, "centre_eV": -3.06, "lower_mark_eV": -7.0, "upper_mark_eV": -0.4}}, "shares_within_0.3_eV_of_the_valence_band_top_percent": {"O 2p": 96, "C 2p": 1, "Tb 5d": 1, "the rest": 2}, "shares_within_0.3_eV_of_the_conduction_band_bottom_percent": {"C 2p": 48, "O 2p": 41, "Tb 5d": 5, "H 1s": 1, "the rest": 5}, "shares_of_the_highest_filled_state_percent": {"O 2p": 99, "the rest": 1}, "shares_of_the_lowest_empty_state_percent": {"C 2p": 49, "O 2p": 38, "Tb 5d": 6, "H 1s": 1, "the rest": 6}}, "ground_state": {"method": "r²SCAN+rVV10", "program": "our DFT code", "energy_above_hull_meV_per_atom": 15, "magnetic_order_without_4f_moments": "none"}, "notes_on_the_results": {"notes": ["What a shell has below the lowest energy that is counted, as in the 2s bands of N, O and F, is left out, so its count can be short. That limit may run through a band here, so the marks and centres of C 2p may depend on it.", "The highest energy at which K 3p holds most of the states is −11.05 eV, and the next band begins 0.35 eV above that."]}, "run_times": {"this_property": ["Our DFT code, r²SCAN+rVV10 single point with density of states (64 atoms, 36 k-points, 315-point k-mesh for the density of states): 2.6 min on 16 vCPUs (AMD EPYC)."]}}